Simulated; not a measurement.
{"material": "amorphous SiO₂/largely crystalline HfO₂ with an oxide layer of 75% P and 25% Nb", "family": "dipole layers between amorphous silica and largely crystalline hafnia", "design": {"dopant": "Nb", "codopant": "P", "share": 75}, "added_cations_1e14_per_cm2": {"Nb": 1.81, "P": 5.44}, "method": "Learned potentials made this structure. NEP89 quenched the two films, and PET-MAD relaxed them, and then, with every mass set to 25 u, melted the middle of the stack at 5000 K, held it at 3200 K for 4.5 ps, cooled it to 1400 K in 9 ps and then to 100 K, and relaxed it. r²SCAN at 500 eV (PAW, Γ point, dipole correction) then relaxed it for up to 12 steps, towards 0.12 eV/Å. Atoms tagged 0 stayed where the potentials put them, and those tagged 2 moved as one body. The undoped stacks' and crystalline oxides' values were calculated beforehand in the DFT code, with the same PAW files. A threshold shift is the vacuum step of a blank, which is the same stack with a layer of HfO₂, less this stack's. Each film's order is measured by the strongest Bragg peak of its outermost 12 cations, which is 1 in a perfect crystal. With only that many atoms, even a glass has a sizeable peak by chance. They are mostly atoms that are held during the melt, so either film can be less ordered nearer the layer. A cell counts only if a chain of bonds to oxygen joins the silica to the hafnia. By our own rule, a bond is within 1.25 times the sum of two covalent radii, or 3.1 Å for Ag, Cd, Hg, Tl, Pb, Bi and Po. This test wasn't applied to the blank's cells, or to those of the check against measurements. In trials with P alone, no chain of bonds joined the silica to the hafnia in 3 of 16 cells. The shift of such a cell is that of two separate faces with the oxide between them, and not of a bonded gate stack.", "check_against_measurements": "This method missed its check: for six elements, differences between mean shifts were 0.32 V off, where 0.25 was allowed and predicting no change gives 0.44. That supports a large change's direction, and not its size. The other quantities are unchecked. No measured shift was compared for Nb. No measured shift was compared for P.", "limits": "There is no silicon channel, gate metal or fixed charge, and the layer was put at the interface by hand. The potentials have no explicit long-range electrostatics. PET-MAD's energies favour large dipoles more than r²SCAN's do, so it probably exaggerates differences between layers. The slab's free faces can set its gap. The melt's height is fixed by an assumed volume for each oxide, which the added thickness mostly repeats.", "zero_of_the_shifts": "The blank only adds HfO₂ to HfO₂, which should shift nothing, yet its vacuum step lies 0.26 ± 0.05 V from that of the stack with no layer, for an unknown cause. So the zero of these shifts is unsure by about that much, and those from the blank were mostly more negative than the measured ones.", "threshold_shift_of_all_cells_V": {"mean": -0.595, "standard_error": 0.086, "cells": 114, "mean_from_the_stack_with_no_layer": -0.318}, "r2SCAN": {"vacuum_step_hafnia_less_silica_eV": -1.266, "slab_gap_eV": 3.826, "highest_filled_state_shares": {"O": 0.95, "Si": 0.0, "Hf": 0.01, "P": 0.04, "Nb": 0.0}, "lowest_empty_state_shares": {"O": 0.32, "Si": 0.01, "Hf": 0.07, "P": 0.01, "Nb": 0.59}, "threshold_shift_V": -0.196, "largest_force_left_eV_per_angstrom": 0.091, "dopants": {"Nb": {"effective_coordination_number": 4.0, "oxygen_bond_angstrom": 1.886, "share_of_its_oxygens_on_Si": 0.1, "share_of_its_oxygens_on_Hf": 0.4}, "P": {"effective_coordination_number": 3.86, "oxygen_bond_angstrom": 1.532, "share_of_its_oxygens_on_Si": 0.15, "share_of_its_oxygens_on_Hf": 0.35}}, "strongest_Bragg_peak_of_the_outermost": {"Hf": 1.0, "Si": 0.71}, "fewest_bonds_to_cut_to_part_the_films": 4, "Si_O_Si_bridges": 46, "oxygens_on_one_Si": 4, "O_O_bonds": 0}, "structure_from_the_learned_potentials": {"cell_angstrom": [10.5, 10.5, 30.0], "elements": "O Si O O O O O O O O O O O Si Si Si O O Si Si O O O O Si Si O Si Si O Si O Si O O O O Si O Si Si O O O Si O O O O O Si O O O O O O O Si O Si O Si O O Si Si Si Si O O O Hf O O Hf Hf O O O O O O O O O O O O Hf O O O Hf O Hf O O O O O O Hf O Hf O O Hf Hf Hf O O Hf O O O Hf Hf O O O O Hf O Hf Hf O Hf O Hf O Hf O O Hf Hf O O O Hf O O O Hf P P O O O O Nb O P Nb P O O O O O P O O O P O O O O O O O", "tags": "0110011100010000110011011111000110010011100000101001011000011110001100111112112222211121222111121121222111221121222211221121212211222112221112121111111111111111111111111111", "positions_angstrom": [[9.02, 7.674, 6.088], [7.612, 8.062, 13.171], [3.286, 7.365, 10.506], [6.569, 7.898, 8.698], [5.704, 0.952, 7.74], [2.656, 8.417, 12.644], [6.867, 6.687, 12.695], [2.295, 1.953, 9.609], [7.184, 9.766, 6.15], [5.627, 4.313, 5.522], [6.888, 3.154, 7.407], [9.102, 3.29, 12.716], [9.786, 10.264, 6.048], [10.114, 6.482, 6.426], [3.222, 9.884, 6.368], [6.782, 3.162, 5.778], [9.18, 8.025, 12.683], [1.83, 6.026, 13.916], [4.653, 4.762, 6.788], [9.652, 3.538, 6.063], [5.671, 6.115, 10.431], [0.715, 7.091, 10.634], [3.261, 10.345, 7.92], [5.75, 2.781, 9.783], [5.656, 5.794, 12.031], [2.071, 6.49, 9.883], [2.211, 9.854, 10.259], [9.755, 7.141, 11.403], [9.175, 4.836, 8.685], [6.327, 1.685, 5.288], [5.993, 0.391, 6.216], [7.119, 9.956, 10.251], [3.183, 8.851, 11.148], [0.166, 2.249, 5.921], [3.303, 5.57, 6.363], [9.736, 5.646, 12.044], [5.41, 5.811, 7.754], [2.508, 6.942, 6.78], [4.638, 9.562, 11.222], [5.292, 2.816, 11.355], [7.792, 8.734, 9.397], [2.224, 7.022, 8.373], [3.272, 8.268, 6.288], [9.987, 6.098, 8.018], [8.67, 9.215, 6.579], [1.891, 0.118, 5.747], [8.682, 7.683, 10.284], [4.352, 3.371, 7.624], [5.839, 1.33, 11.851], [10.084, 5.055, 5.616], [0.534, 0.724, 6.45], [9.628, 4.115, 10.057], [1.067, 7.062, 6.069], [1.007, 3.382, 11.614], [5.899, 4.156, 12.102], [8.748, 9.251, 8.2], [8.274, 3.358, 5.207], [9.363, 3.619, 7.646], [5.638, 2.512, 8.213], [3.685, 3.061, 11.423], [6.091, 10.237, 11.507], [4.312, 6.288, 12.857], [10.05, 4.118, 11.614], [4.597, 10.316, 5.648], [0.81, 0.624, 8.08], [6.348, 6.304, 8.954], [2.307, 3.284, 10.597], [2.99, 7.038, 13.499], [2.168, 0.381, 8.97], [7.698, 5.417, 8.949], [6.797, 9.402, 12.724], [2.274, 4.85, 9.961], [0.364, 7.389, 18.483], [9.26, 8.565, 19.157], [7.46, 8.919, 21.037], [2.192, 0.876, 24.361], [2.089, 10.354, 20.767], [9.755, 5.993, 19.214], [3.94, 7.275, 24.792], [3.94, 10.082, 24.733], [7.439, 10.084, 24.741], [7.442, 2.026, 24.791], [3.941, 4.833, 24.738], [7.501, 0.916, 20.823], [7.417, 3.612, 21.083], [7.55, 6.146, 20.723], [9.181, 4.879, 22.785], [3.908, 8.924, 21.183], [9.19, 7.601, 22.977], [9.19, 0.879, 24.363], [5.689, 10.127, 22.779], [5.758, 3.638, 19.177], [0.485, 9.07, 21.127], [5.661, 10.34, 20.637], [8.55, 0.616, 18.548], [2.191, 6.127, 24.365], [7.375, 2.596, 16.987], [5.651, 4.27, 16.0], [9.18, 10.128, 22.779], [6.999, 10.257, 16.151], [7.439, 4.835, 24.746], [5.69, 4.879, 22.784], [5.692, 0.878, 24.364], [5.645, 6.415, 19.14], [5.759, 5.033, 20.645], [3.777, 0.987, 20.689], [3.941, 2.023, 24.791], [0.442, 3.464, 23.265], [0.54, 2.503, 18.608], [2.315, 4.916, 20.677], [2.188, 4.875, 22.782], [5.659, 1.106, 19.036], [3.943, 8.713, 23.262], [2.192, 2.348, 22.973], [5.691, 7.6, 22.979], [2.188, 10.124, 22.778], [4.015, 7.574, 19.571], [9.117, 4.764, 20.62], [0.439, 10.083, 24.73], [0.442, 7.275, 24.791], [2.253, 3.44, 19.284], [3.362, 9.733, 16.603], [0.442, 8.712, 23.261], [10.486, 1.578, 17.008], [7.441, 3.469, 23.268], [9.203, 10.161, 20.433], [7.442, 7.277, 24.793], [3.942, 3.464, 23.265], [0.479, 4.1, 21.162], [7.376, 2.246, 19.279], [0.443, 2.024, 24.79], [9.19, 6.129, 24.368], [5.693, 2.351, 22.979], [2.81, 9.322, 19.064], [7.331, 7.661, 19.353], [5.692, 6.128, 24.369], [9.191, 2.352, 22.977], [0.44, 4.833, 24.736], [3.983, 6.143, 20.981], [4.105, 2.455, 19.221], [4.001, 3.668, 21.076], [2.191, 7.598, 22.975], [0.892, 3.992, 17.138], [7.44, 8.718, 23.265], [2.285, 10.008, 17.764], [3.931, 8.274, 16.247], [3.207, 4.767, 15.947], [7.576, 8.107, 14.813], [3.722, 7.405, 17.431], [4.07, 2.762, 14.642], [8.896, 0.708, 16.519], [7.803, 3.952, 14.836], [9.122, 3.265, 14.287], [1.275, 5.088, 15.757], [6.954, 8.758, 16.075], [5.388, 8.467, 15.808], [9.074, 1.834, 14.738], [7.741, 5.108, 17.131], [1.97, 6.65, 19.507], [1.009, 9.283, 17.489], [4.193, 3.524, 15.89], [0.726, 6.604, 16.645], [3.27, 7.791, 14.986], [4.045, 2.782, 17.21], [7.166, 3.999, 16.367], [9.251, 3.216, 19.251], [10.322, 4.126, 14.692], [2.314, 0.977, 18.138], [0.469, 0.97, 20.154], [9.529, 9.73, 15.959], [7.384, 7.978, 17.272], [5.65, 8.881, 19.259]]}, "structure_after_r2SCAN": {"cell_angstrom": [10.5, 10.5, 30.0], "elements": "O Si O O O O O O O O O O O Si Si Si O O Si Si O O O O Si Si O Si Si O Si O Si O O O O Si O Si Si O O O Si O O O O O Si O O O O O O O Si O Si O Si O O Si Si Si Si O O O Hf O O Hf Hf O O O O O O O O O O O O Hf O O O Hf O Hf O O O O O O Hf O Hf O O Hf Hf Hf O O Hf O O O Hf Hf O O O O Hf O Hf Hf O Hf O Hf O Hf O O Hf Hf O O O Hf O O O Hf P P O O O O Nb O P Nb P O O O O O P O O O P O O O O O O O", "tags": "0110011100010000110011011111000110010011100000101001011000011110001100111112112222211121222111121121222111221121222211221121212211222112221112121111111111111111111111111111", "positions_angstrom": [[9.02, 7.674, 6.088], [7.844, 8.068, 13.023], [3.423, 7.403, 10.444], [6.569, 7.898, 8.698], [5.704, 0.952, 7.74], [2.832, 8.437, 12.599], [7.131, 6.666, 12.578], [2.383, 1.953, 9.586], [7.184, 9.766, 6.15], [5.627, 4.313, 5.522], [6.888, 3.154, 7.407], [9.328, 3.281, 12.647], [9.786, 10.264, 6.048], [10.114, 6.482, 6.426], [3.222, 9.884, 6.368], [6.782, 3.162, 5.778], [9.39, 8.138, 12.49], [2.14, 6.014, 13.788], [4.653, 4.762, 6.788], [9.652, 3.538, 6.063], [5.713, 6.1, 10.418], [0.858, 7.099, 10.583], [3.261, 10.345, 7.92], [5.795, 2.765, 9.776], [5.875, 5.777, 11.993], [2.214, 6.489, 9.872], [2.256, 9.862, 10.26], [9.891, 7.15, 11.289], [9.175, 4.836, 8.685], [6.327, 1.685, 5.288], [5.993, 0.391, 6.216], [7.226, 9.927, 10.255], [3.296, 8.885, 11.095], [0.166, 2.249, 5.921], [3.303, 5.57, 6.363], [9.89, 5.681, 11.998], [5.41, 5.811, 7.754], [2.508, 6.942, 6.78], [4.736, 9.619, 11.155], [5.422, 2.803, 11.372], [7.828, 8.692, 9.385], [2.224, 7.022, 8.373], [3.272, 8.268, 6.288], [9.987, 6.098, 8.018], [8.67, 9.215, 6.579], [1.891, 0.118, 5.747], [8.757, 7.606, 10.189], [4.352, 3.371, 7.624], [5.989, 1.322, 11.843], [10.084, 5.055, 5.616], [0.534, 0.724, 6.45], [9.698, 4.136, 10.034], [1.067, 7.062, 6.069], [1.16, 3.432, 11.549], [6.089, 4.145, 12.056], [8.748, 9.251, 8.2], [8.274, 3.358, 5.207], [9.363, 3.619, 7.646], [5.638, 2.512, 8.213], [3.809, 3.043, 11.433], [6.2, 10.233, 11.496], [4.577, 6.325, 12.803], [10.208, 4.159, 11.556], [4.597, 10.316, 5.648], [0.81, 0.624, 8.08], [6.348, 6.304, 8.954], [2.462, 3.291, 10.561], [3.264, 7.071, 13.407], [2.168, 0.381, 8.97], [7.698, 5.417, 8.949], [6.898, 9.356, 12.695], [2.468, 4.86, 9.932], [1.041, 7.338, 18.32], [9.886, 8.454, 18.917], [8.113, 8.824, 20.799], [2.874, 0.794, 24.113], [2.73, 10.294, 20.537], [10.538, 5.88, 19.04], [4.623, 7.193, 24.545], [4.623, 10.0, 24.485], [8.122, 10.002, 24.493], [8.125, 1.943, 24.544], [4.624, 4.751, 24.49], [8.156, 0.826, 20.612], [8.072, 3.526, 20.846], [8.231, 6.039, 20.432], [9.864, 4.797, 22.537], [4.571, 8.861, 20.945], [9.872, 7.519, 22.729], [9.873, 0.797, 24.115], [6.372, 10.045, 22.532], [6.39, 3.568, 18.94], [1.158, 8.955, 20.858], [6.307, 10.262, 20.401], [9.166, 0.507, 18.341], [2.874, 6.045, 24.118], [7.936, 2.565, 16.865], [6.207, 4.331, 15.994], [9.862, 10.046, 22.531], [7.525, 10.224, 15.98], [8.121, 4.753, 24.499], [6.372, 4.797, 22.536], [6.375, 0.796, 24.117], [6.271, 6.347, 18.92], [6.417, 4.959, 20.404], [4.415, 0.914, 20.438], [4.623, 1.941, 24.543], [1.124, 3.382, 23.017], [1.183, 2.408, 18.376], [2.975, 4.836, 20.437], [2.871, 4.793, 22.535], [6.307, 1.038, 18.818], [4.625, 8.631, 23.014], [2.874, 2.266, 22.726], [6.374, 7.518, 22.732], [2.871, 10.042, 22.53], [4.652, 7.495, 19.365], [9.8, 4.657, 20.379], [1.121, 10.001, 24.483], [1.124, 7.193, 24.543], [2.906, 3.38, 19.031], [3.972, 9.711, 16.416], [1.124, 8.63, 23.013], [11.084, 1.467, 16.792], [8.124, 3.386, 23.02], [9.843, 10.063, 20.197], [8.125, 7.195, 24.546], [4.624, 3.382, 23.017], [1.159, 3.975, 20.93], [8.013, 2.176, 19.087], [1.125, 1.942, 24.542], [9.872, 6.047, 24.12], [6.376, 2.269, 22.731], [3.424, 9.249, 18.839], [7.956, 7.578, 19.114], [6.375, 6.046, 24.121], [9.874, 2.27, 22.729], [1.122, 4.751, 24.488], [4.65, 6.06, 20.774], [4.748, 2.385, 18.981], [4.659, 3.587, 20.832], [2.874, 7.516, 22.728], [1.453, 3.885, 16.94], [8.123, 8.636, 23.017], [2.885, 9.955, 17.559], [4.472, 8.24, 16.048], [3.739, 4.642, 15.651], [8.07, 8.078, 14.635], [4.342, 7.354, 17.229], [4.92, 2.757, 14.413], [9.476, 0.61, 16.337], [8.312, 3.977, 14.809], [9.55, 3.227, 14.194], [1.799, 5.0, 15.568], [7.454, 8.73, 15.887], [5.902, 8.43, 15.538], [9.505, 1.782, 14.604], [8.346, 5.064, 17.127], [2.664, 6.582, 19.303], [1.617, 9.236, 17.261], [4.833, 3.489, 15.678], [1.34, 6.515, 16.493], [3.686, 7.778, 14.859], [4.621, 2.685, 16.954], [7.72, 4.0, 16.335], [9.898, 3.11, 19.027], [10.813, 4.019, 14.511], [2.917, 0.92, 17.933], [1.088, 0.878, 19.942], [10.069, 9.619, 15.77], [7.884, 7.917, 17.055], [6.288, 8.816, 19.033]]}, "notes_on_the_results": {"note": "This is one small cell. Its step scatters from cell to cell by 0.6 to 1.2 V, depending on the layer, so only the mean of many is a prediction. A state's shares are as the DFT code divides it among the atoms, and another division would give other shares. In 30 of the 114 cells in the mean, cutting 3 bonds or fewer would part the two films. The other 84 have a mean shift of −0.62 ± 0.10 V."}, "run_times": ["melt and quench of 2 cells with the learned potential PET-MAD, 64 runs (172 atoms): 2,128 to 6,033 s each on 4 vCPUs (AMD EPYC, Intel Xeon).", "r²SCAN relaxation, 127 runs (172 atoms): 105 to 955 s each on 16 vCPUs (AMD EPYC, Intel Xeon).", "HSE06 single point, 3 runs (172 atoms): 422 to 523 s each on 16 vCPUs (AMD EPYC, Intel Xeon)."]}